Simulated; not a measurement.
{"formula": "GeNbTe6", "space_group": "C2/m", "property": "relaxed structure and formation energy", "method": {"name": "r²SCAN+rVV10", "program": "dft", "known_error": "On layered crystals in our tests, it missed measured formation enthalpies by 0.08 eV per atom and volumes by 1.9% on average. Its competing phases and elements may have used any of our builds. Put on one zero, their energies agreed within 0.13 meV per atom in nine of ten, but about one magnetic run in fifty ended in another state."}, "notes": ["The values with spin–orbit coupling rest on a further run, with no atom moved. All the others leave it out.", "The hull is built from a list of measured and predicted phases of these elements, in the same method. Most of those were relaxed by a learned potential and then loosely by DFT, which in a few left the potential's cell as it was.", "In our tests the cohesive energies of 22 transition metals missed by 0.4 eV per atom on average, and a compound carries its elements' errors in proportion.", "The states at the Fermi level are averaged over about 0.1 eV.", "A label such as Te1 counts that element's sites, in the structure's order.", "The formation energy is relative to diamond Ge, bcc Nb and trigonal Te.", "Our list of phases has no other structure of this formula, so none was compared."], "values": {"formation_energy_eV_per_atom": -0.233, "energy_above_hull_meV_per_atom": 25, "cohesive_energy_eV_per_atom": 3.46, "band_gap_eV": 0.0, "states_at_fermi_level_per_eV_per_atom": 0.43, "unenhanced_sommerfeld_coefficient_mJ_per_K2_per_mol_of_atoms": 1.01, "density_g_per_cm3": 6.61, "volume_Å3_per_atom": 29.23, "magnetic_order": "none", "formation_energy_with_spin_orbit_eV_per_atom": -0.228, "band_gap_with_spin_orbit_eV": 0.0, "states_at_fermi_level_with_spin_orbit_per_eV_per_atom": 0.42, "dimensions_of_bonding": 2, "is_polar": false, "nearest_neighbours_Å": {"Ge–Te": 2.7, "Ge–Nb": 2.71, "Nb–Te": 2.87, "Te–Te": 2.94}, "neighbours": {"Ge": "7 Te (3 at 2.70 to 2.76 and 4 at 3.28 to 3.47 Å) and 1 Nb at 2.71 Å", "Nb": "1 Ge at 2.71 Å and 7 Te (1 at 2.87, 4 at 2.88 and 2 at 2.91 Å)", "Te1": "1 Nb at 2.87 Å and 4 Te (2 at 3.07 and 2 at 3.24 Å)", "Te2": "2 Nb at 2.91 Å, 1 Te at 2.94 Å and 2 Ge at 3.28 Å", "Te3": "2 Nb at 2.88 Å and 2 Te at 2.94 and 2.95 Å", "Te4": "5 Te (1 at 2.95, 2 at 3.07 and 2 at 3.21 Å)", "Te5": "3 Ge (2 at 2.70 and 1 at 2.76 Å)", "Te6": "2 Nb at 2.88 Å (84° apart), 2 Te at 3.24 Å and 2 Ge at 3.47 Å"}, "shortest_distances_of_other_pairs_Å": {"Ge–Ge": 3.7, "Nb–Nb": 3.87}, "lowest_mixture_of_other_formulas": [{"formula": "NbTe4", "space_group": "P4/ncc", "share_of_atoms": 0.625, "formation_energy_eV_per_atom": -0.385, "structure_is_from": "the Materials Project"}, {"formula": "GeTe", "space_group": "R-3m", "share_of_atoms": 0.25, "formation_energy_eV_per_atom": -0.069, "structure_is_from": "Alexandria"}, {"formula": "Te", "share_of_atoms": 0.125}], "energy_above_that_mixture_meV_per_atom": 25}, "structure": {"cell": {"a": 14.097, "b": 3.866, "c": 17.942, "beta": 106.97}, "sites": [["Ge", "4i", 0.2191, 0, 0.4082], ["Nb", "4i", 0.2276, 0, 0.2593], ["Te", "4i", 0.0771, 0, 0.1115], ["Te", "4i", 0.1297, 0, 0.651], ["Te", "4i", 0.1885, 0, 0.8222], ["Te", "4i", 0.33, 0, 0.9801], ["Te", "4i", 0.3795, 0, 0.5401], ["Te", "4i", 0.4247, 0, 0.7438]], "relaxed_in": "r²SCAN+rVV10", "before_relaxation": {"source": "a calculated one from the Open Quantum Materials Database", "space_group": "C2/m", "cell": {"a": 14.845, "b": 3.88, "c": 18.156, "beta": 106.1}, "sites": [["Ge", "4i", 0.2221, 0, 0.4089], ["Nb", "4i", 0.2314, 0, 0.2605], ["Te", "4i", 0.0886, 0, 0.116], ["Te", "4i", 0.1316, 0, 0.6532], ["Te", "4i", 0.1887, 0, 0.8216], ["Te", "4i", 0.3253, 0, 0.9772], ["Te", "4i", 0.3748, 0, 0.5397], ["Te", "4i", 0.4132, 0, 0.7412]]}}, "notes_on_the_results": {"notes": ["DFT reaches this structure both by itself and after a learned potential has taken the relaxation's first steps. No distortion of lower symmetry was looked for, except any that an order of spins or orbitals brings, so the crystal may be unstable against one.", "Through its 7 Te, Ge shares faces with 2 Ge and 1 Nb, and edges with 2 Ge and 2 Nb. Through its 7 Te, Nb shares faces with 1 Ge and 2 Nb, and edges with 2 Ge.", "The strongest bonds, judged by their lengths, form layers, and the shortest contact between those is Te–Te at 3.96 Å.", "No lower state came from starting with parallel or opposed spins. The first, coarse run had moments, which died in the relaxation."]}, "run_times": {"relaxation_and_ground_state": ["The learned potential PET-MAD, first guess at the structure, which DFT may not use (16 atoms): 14 s on 4 vCPUs (Intel Xeon).", "r²SCAN+rVV10 single point, 10 runs: from 21 s (16 atoms, 80 k-points, light settings) to 1.7 min (32 atoms, 40 k-points, spin-polarised, light settings) on 4 vCPUs, summing to 7.7 min.", "r²SCAN+rVV10 single point, 3 runs (spin-polarised, light settings): from 23 s to 35 s (both of those: 32 atoms, 40 k-points) on 16 vCPUs, summing to 89 s.", "r²SCAN+rVV10 relaxation, 3 runs (16 atoms): from 60 s (216 k-points, 6 steps) to 2.5 min (90 k-points, spin-polarised, 13 steps) on 16 vCPUs, summing to 5.8 min.", "r²SCAN+rVV10 relaxation (16 atoms, 40 k-points, 8 steps): 77 s on 4 vCPUs (Intel Xeon Platinum 8488C).", "r²SCAN+rVV10 single point with band energies (16 atoms, 108 k-points, bands at 144 k-points): 4 s on one H100 GPU.", "r²SCAN+rVV10 single point with density of states (16 atoms, 48 k-points, 384-point k-mesh for the density of states): 3 s on one H100 GPU.", "r²SCAN+rVV10+SOC single point with density of states (16 atoms, 48 k-points, 384-point k-mesh for the density of states): 5 s on one H100 GPU.", "Together these used 2.6 vCPU-hours and 12 s of an H100."]}}